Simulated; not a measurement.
{"formula": "WNi6Sb", "space_group": "Pmm2", "property": "electric field gradients and quadrupole couplings", "method": {"name": "r²SCAN", "program": "our DFT code", "known_error": "In our tests on 74 crystals, 83 quadrupole couplings of various elements lay typically 10% from the measured ones, and within 25% four times in five, though small ones can be far off."}, "notes": ["The gradients are for atoms at rest. Vzz is the tensor's principal value of largest size. A coupling is the size of eQVzz/h, for the isotope's tabulated quadrupole moment Q (Stone, IAEA, INDC(NDS)-0833, 2021). A site's number counts its element's sites in the structure's order.", "Spin–orbit coupling is left out, which can move the gradients at and beside W and Sb. In our tests it moved some heavy elements' by next to nothing, and Bi's in Bi₂Se₃ by over half.", "The gradient at Ni1, Ni2, Ni3 and Ni4 is less sure than the known error says. In our repeats of gradients over 0.3 × 10²¹ V/m² that passed our other checks, our DFT code's and VASP's sizes differed by over a quarter at 17 of 48 sites of Ni and 12 of 44 of Ir, against 4% of all others.", "We haven't compared a gradient at W with measurement, so the known error doesn't cover it."], "caution": "Some of these results are doubtful; see the notes after them.", "values": {"sites": {"W": {"Vzz_1e21_V_per_m2": 10.2, "asymmetry": 0.04}, "Ni1": {"Vzz_1e21_V_per_m2": 5.13, "asymmetry": 0.57, "isotope": "61Ni", "quadrupole_coupling_size_MHz": 20.1, "highest_NQR_line_MHz": 10.6}, "Ni2": {"Vzz_1e21_V_per_m2": -2.07, "asymmetry": 0.05, "isotope": "61Ni", "quadrupole_coupling_size_MHz": 8.1, "highest_NQR_line_MHz": 4.05}, "Ni3": {"Vzz_1e21_V_per_m2": 2.02, "asymmetry": 0.24, "isotope": "61Ni", "quadrupole_coupling_size_MHz": 7.9, "highest_NQR_line_MHz": 3.99}, "Ni4": {"Vzz_1e21_V_per_m2": -1.1, "asymmetry": 0.64, "isotope": "61Ni", "quadrupole_coupling_size_MHz": 4.33, "highest_NQR_line_MHz": 2.31}, "Sb": {"Vzz_1e21_V_per_m2": 1.38, "asymmetry": 0.95, "Vzz_axis": "along b (towards a neighbouring Ni)", "isotope": "121Sb", "quadrupole_coupling_size_MHz": 18.2, "highest_NQR_line_MHz": 4.85}}}, "structure": {"cell": {"a": 4.228, "b": 5.112, "c": 4.449}, "sites": [["W", "1a", 0, 0, 0], ["Ni", "1b", 0, 0.5, 0.0105], ["Ni", "1c", 0.5, 0, 0.6732], ["Ni", "2g", 0, 0.2462, 0.4924], ["Ni", "2h", 0.5, 0.242, 0.1694], ["Sb", "1d", 0.5, 0.5, 0.6718]], "relaxed_in": "r²SCAN", "starting_structure": "a calculated one from the Open Quantum Materials Database"}, "ground_state": {"method": "r²SCAN", "program": "our DFT code", "energy_above_hull_meV_per_atom": 63, "magnetic_order": "none"}, "notes_on_the_results": {"notes": ["By Löwdin's projections, Sb's p orbital along the axis of Vzz holds 1.20 electrons, and the two across it 1.24 each on average. These counts move charge from anions to cations, so they compare only between sites with like neighbours, and to about 0.03 electron. In our tests an imbalance of under 0.2 electron followed the gradient poorly.", "At W, Ni1, Ni2, Ni3 and Ni4, a coarser mesh of k-points may change the gradient by up to a quarter, or by 0.04 × 10²¹ V/m² where it is small.", "Where the asymmetry is near 1, Vzz's sign and axis say little."]}, "run_times": {"this_property": ["Our DFT code, r²SCAN single point with electric field gradients, 2 runs (8 atoms): 39 s (1,980 k-points) and 66 s (4,004 k-points) on 16 vCPUs (AMD EPYC).", "Our DFT code, r²SCAN single point (8 atoms, 896 k-points): 86 s on 4 vCPUs (AMD EPYC).", "Together these used 34 vCPU-minutes."]}}